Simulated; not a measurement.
{"film": "amorphous Ga–Zn oxide (Ga:Zn = 2:1)", "defect": "one H in an oxygen vacancy", "method": "Plane-wave PAW DFT in VASP 6.6.1, with the potentials In_d, Ga_d_GW, Zn, O and H, at 450 eV, in a periodic amorphous cell of about 72 metal atoms, made self-consistent at the one k-point (¼, ¼, ¼). Each run begins with a rough one in PBEsol, which in a charged cell gives a BRMIX warning, as it starts from neutral atoms. Every run is a single point at a structure that r²SCAN relaxed in our DFT code, in a cell that a learned potential had quenched. A defect's structure is a minimum from a search about one site. It needn't be the lowest there, nor its charge the stable one. The cell has one defect for about 100 O, and a uniform background cancels any charge. Its O are matched to the perfect film's by the least movement, which also names any vacant site, and a distance from the defect is from the nearest of that site and its H. r²SCAN and LAK are meta-GGAs, and HSE06 is a screened hybrid. A shift is a core electron's binding energy, as XPS sees it, less its element's mean in the perfect cell. An initial-state shift has no hole, and is that of the depth of r²SCAN's 1s level, for the metals too. A shift with the hole comes from the cost in total energy of taking an electron from one atom's O 1s, In 3d, Ga 2p or Zn 2p shell and out of the cell, while the valence electrons relax, without spin, and the atoms and the other core electrons are held. That cost less the 1s level's depth is set against its mean over eight O, or two atoms of that metal, drawn at random from the perfect cell, and the difference is added to the initial-state shift. A defect's cell is aligned with the perfect one on the levels of the half of the atoms that lie furthest from the defect. The atoms described are any hydroxyl's O, the nearest metal to any H on metal and, where electrons are trapped, the nearby metal or pair of metals whose spheres gain most s electrons in r²SCAN. Beside an H, those must also match the metals that hold the electrons in our DFT code. If that leaves no O or no metal, the most changed one is added, which is that within 4 Å whose 1s level the defect moves most, up or down. In, Ga and Zn count as bonded to O within 2.65, 2.35 and 2.5 Å, and to H within 2.45, 2.2 and 2.25, and H to O within 1.3.", "film's_making": "The film is modelled by 8 cubic, periodic and stoichiometric cells of 168 atoms, with no surface and no hydrogen of their own. A learned potential cooled each from a melt, at 10 K/ps from 1,900 to 700 K, at no pressure. r²SCAN relaxed the cells to zero pressure, though a cube keeps a shear stress of about 1 GPa, and aged them: it put a vacancy (neutral, and +2) or a proton at each O, or a hydride beside each metal atom, relaxed, undid that and relaxed again, and kept any form that was over 0.04 eV lower with no O–O or metal–metal bond. A wider search can still find lower ones. A sputtered or ALD film isn't made so, and its structure may differ.", "known_errors": "An initial-state shift can have the wrong sign beside a defect: in our first 450 or so defects, r²SCAN's hole added 0.4 to 1.0 eV at a hydroxyl, and took 0.3 to 1.0 eV from a metal with trapped electrons, 0.2 ± 0.1 from a hydride's metal and 0.1 ± 0.2 from an O beside a vacancy. Beside a charged defect that was alone, with no free carriers, the shifts would be roughly 0.2 eV higher for each positive charge and lower for each negative one, which can be 100% of them, and that isn't added. The few drawn atoms leave the zero of the shifts with a hole unsure by about 0.04 eV, or 8% of a shift of 0.5 eV. In five defects' cells, a cutoff of 600 eV or four k-points moved r²SCAN's shifts by at most 0.01 eV, or 2% of their mean size. Between gases, such shifts were within about 5% of those of PySCF with all electrons, though each metal had only two or three gases. No larger cell was tried, and no second code has repeated a film.", "lab_check": "Against hydroxyls' measured O 1s shifts in eight crystalline hydroxides and oxyhydroxides, r²SCAN's were 14% (0.16 eV) off on average, mostly too small, which passes our bar of 25%. LAK's and HSE06's were 12% off. In amorphous InGaZnO₄, ZnGa₂O₄ and ZnAl₂O₄, seven separations of O 1s from a metal's line, less the same in that metal's own oxide, were 92% (0.23 eV) off in r²SCAN, which misses that bar, though the sources themselves scatter by 0.1 to 0.3 eV. The shifts of metal–metal bonds in GaSe and InSe had the right sign and were 33% too small, but are too few for a test. No shift at a vacancy or a hydride was checked.", "series": "XPS shifts: single H atoms in oxygen vacancies in amorphous Ga–Zn oxide (Ga:Zn = 2:1)", "cell": {"name": "cell 8, site 138", "atoms_with_no_defect": "Ga48 Zn24 O96", "side_Å": 12.94, "film's_density_g/cm³": 5.08}, "charge": "+1", "hydrogen_is": "H on metal", "metals_about_the_vacant_site_in_the_perfect_film": "Ga2Zn2", "atoms_within_4_Å_of_the_defect_or_described_below,_by_their_numbers_in_this_cell,_xyz_in_Å": "the vacant site: -0.12 -0.49 0.43; H 167: 0.00 0.00 0.00; Zn 68: 1.25 0.72 0.76; Ga 2: -0.19 -1.07 -1.42; O 113: -1.87 -0.77 1.95; O 148: -1.85 -0.23 -1.50; O 103: 1.07 -2.29 -0.61; Zn 48: -2.38 0.28 0.26; Ga 13: -0.50 -2.07 2.19; O 105: 2.80 -0.29 0.10; O 117: 0.38 1.22 2.64; O 85: 1.10 -0.37 -2.63; O 162: 1.08 -1.48 2.94; O 157: -0.75 -3.42 1.00; O 143: 1.29 2.72 0.64; Zn 63: -1.37 0.71 3.32; O 160: -0.89 -2.79 -1.99; O 73: -0.94 3.05 -1.28; Ga 17: 2.78 -1.82 -0.94; O 122: -2.60 2.08 0.98; Ga 12: 0.02 -3.87 -0.65; Ga 39: 0.86 3.40 -1.00; Zn 64: 1.86 0.36 3.58; Ga 30: 2.46 0.97 -2.88; Ga 47: 0.78 3.02 2.40", "atoms": [{"line": "O 1s of atom 148", "is": "the most changed O within 4 Å", "neighbours_(and_how_many_O_each_metal_has)": "Ga at 1.86 Å (4 O), Zn at 1.91 Å (4 O), Zn at 1.91 Å (4 O)", "from_the_defect_Å": 2.39, "in_the_perfect_film": "Zn at 1.87 Å (4 O), Ga at 1.88 Å (5 O), Zn at 1.95 Å (4 O)", "moved_from_there_Å": 0.09, "initial-state_shift_in_r²SCAN_eV": -0.12, "of_which_the_change_from_the_perfect_film_eV": 0.47, "shift_with_the_hole_eV": {"r²SCAN": -0.34, "LAK": -0.36, "HSE06": -0.36}}, {"line": "Zn 2p of atom 68", "is": "the nearest metal to an H on metal", "neighbours": "O at 1.96, 2.00 and 2.14 Å; H at 1.63 Å; nearest metal Ga at 2.86 Å", "from_the_defect_Å": 1.63, "in_the_perfect_film": "O at 1.93, 1.97, 1.98, 2.27 and 2.37 Å; nearest metal Zn at 2.83 Å", "moved_from_there_Å": 0.14, "initial-state_shift_in_r²SCAN_eV": 0.84, "of_which_the_change_from_the_perfect_film_eV": 0.48, "shift_with_the_hole_eV": {"r²SCAN": 0.52, "LAK": 0.57, "HSE06": 0.53}}], "other_atoms_within_4_Å": {"columns": "the atom (and its neighbours), its distance from the defect in Å, its initial-state shift in r²SCAN, and the change in that from the perfect film, in eV", "rows": ["Ga 2 (4 O and 1 H, was 5 O) 1.79 0.24 0.47", "O 113 (GaZn3, was Ga2Zn3) 2.33 0.56 0.40", "O 103 (Ga3) 2.39 -0.28 0.41", "Zn 48 (4 O) 2.39 0.50 0.23", "Ga 13 (4 O) 2.40 0.59 0.46", "O 105 (Ga2Zn) 2.82 0.00 0.01", "O 117 (GaZn3) 2.84 0.23 0.26", "O 85 (Ga3) 2.87 0.62 0.16", "O 162 (Ga2Zn) 2.95 0.54 0.28", "O 157 (Ga2Zn) 3.05 -0.15 0.29", "O 143 (Ga2Zn) 3.08 0.38 -0.10", "Zn 63 (4 O) 3.37 0.17 0.14", "O 160 (Ga3) 3.43 0.03 0.26", "O 73 (Ga3) 3.44 0.45 -0.05", "Ga 17 (4 O) 3.46 -0.05 0.19", "O 122 (Ga2Zn) 3.47 0.30 0.00", "Ga 12 (5 O) 3.55 -0.18 0.16", "Ga 39 (4 O) 3.65 0.28 -0.03", "Zn 64 (4 O) 3.82 0.47 0.08", "Ga 30 (4 O) 3.91 0.85 0.09", "Ga 47 (4 O) 3.93 0.32 0.04"]}, "initial-state_shifts_in_r²SCAN_of_the_cell's_95_O": {"mean_change_from_the_perfect_film_of_the_12_within_4_Å_eV": 0.2, "greatest_eV": {"here": 0.84, "at_the_same_sites_in_the_perfect_film": 0.85}, "number_over_+0.8_eV": {"here": 2, "at_the_same_sites_in_the_perfect_film": 1}}, "rough_addition_to_the_shifts_beside_the_defect_if_it_were_alone,_with_no_background_or_free_carriers,_as_a_point_charge_in_the_film's_calculated_static_permittivity_eV": 0.25, "mean_seconds_for_one_hole_on_16_vCPUs,_with_the_last_two_starting_from_r²SCAN's_orbitals": {"the start in PBEsol": 304, "r²SCAN": 340, "LAK": 372, "HSE06": 3128}, "run_times": ["r²SCAN ground state, with core levels and field gradients, in VASP, 2 runs (168 atoms): 552 to 736 s each on 16 vCPUs (AMD EPYC, Intel Xeon).", "single points with a core hole in r²SCAN, then LAK, then HSE06, in VASP, 2 runs (168 atoms): 3,364 to 4,932 s each on 16 vCPUs (AMD EPYC, Intel Xeon).", "LAK ground state, with core levels and field gradients, in VASP (168 atoms): 610 s on 16 vCPUs (AMD EPYC).", "HSE06 ground state, with core levels and field gradients, in VASP (168 atoms): 3,396 s on 16 vCPUs (AMD EPYC)."]}